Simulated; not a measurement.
{"formula": "MgF2", "space_group": "P4_2/mnm", "property": "barrier to an ion's migration", "of": {"ion": "Mg", "charge": 2, "mechanism": "vacancy", "path": "the easiest"}, "method": {"name": "r²SCAN in a supercell, on paths from nudged elastic bands in the learned potential PET-MAD", "program": "The DFT code, with UPET 0.3.1 and ASE 3.30 for the paths", "known_error": "For doubly charged ions in crystals without moments we have compared only four barriers with measurements, which plain r²SCAN missed by 0.1 to 0.3 eV, three of them too low."}, "notes": ["The barrier is the least energy, above the lowest form of one isolated vacancy, at which the hops that were found join into an endless path. The energy to make the vacancy, its binding to other defects, and zero-point motion are left out.", "The supercell has 48 atoms and repeats every 8.9 Å, with the crystal's lattice held. The vacancy is made by removing Mg²⁺, against a uniform background charge, so no polaron goes with it.", "The potential's own values and the size corrections come from structures that the learned potential PET-MAD relaxed and DFT didn't. The potential was trained on r²SCAN, and has no notion of charge.", "Each energy has its own size correction, for the strain between the defect and its periodic copies, which the potential finds in a cell of 288 atoms. By a sum over point charges, the charge's interaction with its copies makes the barrier too high by about 0.7 eV divided by the static permittivity, which wasn't calculated.", "The search follows a limited number of forms and hops, and can miss a lower path.", "Fixed settings of the search for hops, unless a run says otherwise: BFGS relaxes the defect's forms to 0.015 eV/Å or for 150 steps, whichever comes first. A band starts with 5 to 9 images between its ends, and has springs of 1 eV/Å² and the improved tangent. FIRE moves it to 0.3 eV/Å or for 25 steps, and then, with its top image climbing and looser limits for the others, to 0.04 eV/Å or for 80 steps. A band that passes a resting place is split there. A top image that hasn't settled is then moved on its own, by BFGS. A hop is given up if its ends relax to other places, if over 0.12 eV/Å is left on its top image, or if an atom jumps over 2.2 Å between images. In a larger cell BFGS relaxes each form and saddle to 0.01 eV/Å or for 110 steps, with a saddle kept from moving along its band. Any band still running 120 minutes into the search is stopped, and so is any relaxation at 180 minutes.", "Fixed settings of DFT's correction of a hop: it takes up to 10 quasi-Newton steps, which start from the potential's force constants and move no atom over 0.2 Å. They end once the next is predicted to change the energy by under 0.02 eV, or 0.06 after the last that is allowed, and that change is added. A saddle whose first forces reach 0.15 eV/Å (rms) is also tested by a step off it.", "The remaining notes are on the crystal's structure and ground state.", "The gap of a halide in r²SCAN is typically 25 to 35% too narrow, by our tests."], "values": {"barrier_eV": 1.12, "path_crosses_the_crystal": "along c", "hops_calculated_in_DFT": [{"between": "two Mg sites", "length_Å": 3.05, "direction": "along c", "saddle_above_the_lowest_form_eV": 1.12}, {"between": "two Mg sites", "length_Å": 4.62, "direction": "along a", "saddle_above_the_lowest_form_eV": 1.25}], "neighbours_of_the_moving_ion": {"at_the_limiting_saddle": "3 F at 1.79 to 1.90 Å", "nearest_other_atom_there": "F at 2.21 Å", "nearest_F_there_had_they_not_moved": "1.45 to 1.83 Å", "nearest_F_when_it_is_on_its_lattice_site": "6 at 1.99 Å"}, "size_correction_in_the_barrier_eV": -0.16, "by_the_learned_potential_alone": {"barrier_eV": 1.04, "energies_along_the_limiting_hop_without_size_correction_eV": [0.0, 0.13, 0.77, 1.2, 1.12, 1.2, 0.73, 0.11, 0.0], "limiting_hop_bows_by_Å": 0.6}}, "structure": {"cell": {"a": 4.622, "c": 3.047}, "sites": [["Mg", "2a", 0, 0, 0], ["F", "4f", 0.3029, 0.3029, 0]], "relaxed_in": "r²SCAN", "starting_structure": "a measured one from the Crystallography Open Database"}, "ground_state": {"method": "r²SCAN", "program": "dft", "energy_above_hull_meV_per_atom": 0, "magnetic_order": "none"}, "notes_on_the_results": {"notes": ["In the potential, and before any correction for the cell's size, the limiting hop has a resting place on the way, 0.08 eV below the saddle.", "On the potential's vacancy and saddle, r²SCAN found forces of 0.21 eV/Å (rms). Relaxing them in r²SCAN moved atoms by up to 0.05 Å. That took 1 step for the vacancy and 1 step for the saddle.", "Joining hops into one network in all three directions takes 1.25 eV, by a calculation that rests partly on structures which only the potential relaxed.", "In the supercell the potential has 1.20 eV for the saddle that limits its own easiest path, and on the same structures, with no atom moved, a second potential, PET-OMat, has 1.31 eV."]}, "run_times": {"this_property": ["The learned potential PET-MAD, relaxations and nudged elastic bands for a vacancy's hops (47 atoms, at least 3 paths, minima and saddles relaxed again with 287 atoms): 3.4 min on 16 vCPUs (AMD EPYC).", "The learned potential PET-MAD, finite-difference Hessian to precondition DFT's steps, 3 runs (47 atoms): 25 to 29 s each on 4 vCPUs (AMD EPYC), summing to 79 s.", "r²SCAN single point, 8 runs (47 atoms, 1 k-point, charged cell): 6 to 15 s each on 4 vCPUs, summing to 66 s.", "Together these used 64 vCPU-minutes."]}}